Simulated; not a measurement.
{"series": "Loss of Cl from MH3Cl as a radical, in the gas", "what_changes": "the central atom, M", "about": "These values are gathered from the members' own records, and the series may have further members that aren't given here. A pair of members is compared in the methods that have both. The methods disagree on it if two put it in opposite orders, each by more than any stated margin, and it's otherwise too close to tell if one is within that margin. Signs are counted likewise. A percentage is null where the mean size is within the margin. Agreement between methods doesn't show that they're right.", "quantities": [{"quantity": "the reaction's enthalpy at 298 K, in kJ/mol", "methods_and_checks": ["Single points, in Gaussian bases, on PBE0-D3(BJ) structures, with shared vibrational and spin–orbit terms. CCSD(T) is in a triple-zeta basis, with MP2's correction to quadruple zeta. A member may never have been made. The check that follows covers only the members that are marked as within it. On 36 measured main-group bond enthalpies (nearly all to H, halogens or alkyls, and none of them to Ga or In), ωB97M-V is off by a mean of 10 kJ/mol (3.1%), and passes the marks that were set beforehand."], "members": [{"member": "CH3Cl", "note": "It's within the check.", "ωB97M-V": 353.4, "PBE0-D3(BJ)": 348.9, "r²SCAN-D4": 334.4, "ωB97M(2)": 351.2, "CCSD(T)": 342.1}, {"member": "SiH3Cl", "note": "It's within the check.", "ωB97M-V": 460.5, "PBE0-D3(BJ)": 444.8, "r²SCAN-D4": 442.6, "ωB97M(2)": 455.4, "CCSD(T)": 447.8}, {"member": "GeH3Cl", "note": "It's within the check.", "ωB97M-V": 400.2, "PBE0-D3(BJ)": 398.0, "r²SCAN-D4": 395.4, "ωB97M(2)": 402.3, "CCSD(T)": 395.7}, {"member": "SnH3Cl", "note": "It's within the check.", "ωB97M-V": 388.5, "PBE0-D3(BJ)": 384.4, "r²SCAN-D4": 383.3, "ωB97M(2)": 388.0, "CCSD(T)": 381.6}], "agreement": {"margin": 4.0, "all methods": {"on_each_member's_sign": {"agree": 4, "disagree": 0}, "on_each_pair's_order": {"agree": 6, "disagree": 0}}, "PBE0-D3(BJ) against ωB97M-V": {"on_each_member's_sign": {"agree": 4, "disagree": 0}, "on_each_pair's_order": {"agree": 6, "disagree": 0}, "mean_difference": -6.62, "mean_absolute_difference_as_percent_of_the_mean_size": 1.7, "mean_absolute_difference_in_changes_between_members_as_percent_of_their_mean_size": 12.3}, "r²SCAN-D4 against ωB97M-V": {"on_each_member's_sign": {"agree": 4, "disagree": 0}, "on_each_pair's_order": {"agree": 6, "disagree": 0}, "mean_difference": -11.7, "mean_absolute_difference_as_percent_of_the_mean_size": 2.9, "mean_absolute_difference_in_changes_between_members_as_percent_of_their_mean_size": 16.6}, "ωB97M(2) against ωB97M-V": {"on_each_member's_sign": {"agree": 4, "disagree": 0}, "on_each_pair's_order": {"agree": 6, "disagree": 0}, "mean_difference": -1.42, "mean_absolute_difference_as_percent_of_the_mean_size": 0.6, "mean_absolute_difference_in_changes_between_members_as_percent_of_their_mean_size": 7.0}, "CCSD(T) against ωB97M-V": {"on_each_member's_sign": {"agree": 4, "disagree": 0}, "on_each_pair's_order": {"agree": 6, "disagree": 0}, "mean_difference": -8.85, "mean_absolute_difference_as_percent_of_the_mean_size": 2.2, "mean_absolute_difference_in_changes_between_members_as_percent_of_their_mean_size": 8.7}}}, {"quantity": "the length of the bond that breaks, in Å", "methods_and_checks": ["Relaxed in PBE0-D3(BJ), in the DFT code. On 33 measured gas-phase bond lengths, PBE0-D3(BJ) is off by a mean of 0.009 Å (0.5%), and passes the marks that were set beforehand."], "members": [{"member": "CH3Cl", "PBE0-D3(BJ)": 1.774}, {"member": "SiH3Cl", "PBE0-D3(BJ)": 2.055}, {"member": "GeH3Cl", "PBE0-D3(BJ)": 2.154}, {"member": "SnH3Cl", "PBE0-D3(BJ)": 2.336}]}]}